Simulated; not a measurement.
{"formula": "Ta2Nb3Mo3", "space_group": "Immm", "property": "Bader charges", "method": {"name": "r²SCAN, with Bader's analysis of the density", "program": "our DFT code", "known_error": "In our tests on over 100 crystals, our DFT code's and VASP's mean charges of an element differed by 0.01 e in the median, and by about 0.3 e at most, in perchlorates, where our DFT code's match a calculation with all the electrons."}, "notes": ["Sites are numbered by element in the order of the structure's list, and are given only where an element's atoms differ by 0.05 e or more.", "A Bader charge is not an oxidation state: in a salt it's usually smaller, and in an alloy it also counts how the atoms share the space.", "Our own script averages the atoms' charges, and gives any maximum of the density on a bond between two like atoms of a non-metal or metalloid to those atoms.", "Electrons between the atoms, as in an electride, count as an atom's unless the density has a maximum there.", "The values leave out spin–orbit coupling."], "values": {"mean_charges_e": {"Ta": 0.13, "Nb": 0.52, "Mo": -0.61}, "charges_of_unlike_sites_e": {"Nb1": 0.57, "Nb2": 0.5}, "mean_basin_volumes_Å3": {"Ta": 17.2, "Nb": 15.5, "Mo": 18.4}}, "structure": {"cell": {"a": 3.234, "b": 4.651, "c": 18.101}, "sites": [["Ta", "4i", 0, 0, 0.2456], ["Nb", "2a", 0, 0, 0], ["Nb", "4j", 0.5, 0, 0.3781], ["Mo", "2c", 0.5, 0.5, 0], ["Mo", "4j", 0.5, 0, 0.1248]], "relaxed_in": "r²SCAN", "starting_structure": "a calculated one from the Alexandria database"}, "ground_state": {"method": "r²SCAN", "program": "our DFT code", "energy_above_hull_meV_per_atom": 27, "magnetic_order": "none"}, "run_times": {"this_property": ["Our DFT code, r²SCAN single point with Bader charges (8 atoms, 640 k-points): 51 s on 4 vCPUs (AMD EPYC)."]}}